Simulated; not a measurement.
{"formula": "VCl3", "space_group": "R-3", "property": "relaxed structure and ground state", "method": {"name": "RPBE", "program": "dft", "in_general": "The crystal is relaxed with density functional theory in a plane-wave PAW code, using RPBE, a GGA functional, with spin. DFT starts from a learned potential's guess (PET-MAD or PET-OMat) where that lies near the starting structure, and from the starting structure too where the guess goes far. A few collinear magnetic orders are tried wherever a moment survives, and the relaxation keeps the starting symmetry unless such an order lowers it. All this is at 0 K, for perfectly ordered crystals, without zero-point energy, spin–orbit coupling, a Hubbard U or long-range dispersion forces.", "caveats": ["The ground state's runs didn't search the filling of the open d or f shell, so a state of lower energy, perhaps with a gap, may have been missed."]}, "notes": ["The V ions lie on a symmetry axis with their d level partly filled, and no run started from a Jahn–Teller distortion that alternates from ion to ion. So RPBE could have missed a gap that needs such a distortion, or an order of the orbitals or charges."], "caution": "Some of these results are doubtful; see the notes after them.", "structure": {"cell": {"a": 6.36, "c": 21.555}, "sites": [["V", "6c", 0, 0, 0.1667], ["Cl", "18f", 0, 0.3821, 0.4364]], "relaxed_in": "RPBE", "starting_structure": "a measured one from the Crystallography Open Database", "before_relaxation": {"space_group": "R-3", "cell": {"a": 6.012, "c": 17.34}, "sites": [["V", "6c", 0, 0, 0.1667], ["Cl", "18f", 0, 0.3333, 0.422]]}}, "values": {"volume_Å3_per_atom": 31.46, "density_g_per_cm3": 2.08, "formation_energy_eV_per_atom": -1.25, "band_gap_eV": 0.0, "magnetic_order": "ferromagnetic", "net_spin_moment_μB_per_formula_unit": 2.0, "largest_atomic_spin_moment_μB": 1.8}, "measured": ["Measured at an unlisted temperature: a = 6.012 Å and c = 17.340 Å (Klemm and Krose, Zeitschrift für anorganische und allgemeine Chemie 253, 218, 1947; COD 1536707). Cells that old were often given in kX units, and so may be 0.2% too short. The relaxed volume is 39.1% larger. In the measured cell, the relaxed fractional coordinates put the farthest atom 0.39 Å from its measured place."], "notes_on_the_results": {"notes": ["Relaxed VCl₃: space group R-3, 8 atoms in the primitive cell, 31.46 Å³ per atom, 2.08 g/cm³", "Neighbours: V has 6 Cl at 2.41 Å [VCl₆ octahedron, angles 81 to 99°]. Cl has 2 V at 2.41 Å (99° apart). The shortest V–V distance is 3.67 Å.", "The strongest bonds, judged by their lengths, form layers, and the shortest contact between those is Cl–Cl at 4.86 Å.", "DFT ends in this structure both from the starting structure and from a learned potential's guess.", "Formation energy: −1.250 eV per atom, from bcc V (space group Im-3m) and Cl₂ molecules.", "Magnetism: undecided, since the lowest states are too close to rank with confidence. One has opposed spins and no net moment, and the results here are for another, which is ferromagnetic, with a net moment of 2.00 μB per formula unit (μ₀M = 0.185 T). The moments within atomic spheres, whose radii are about 0.4 of each atom's shortest bond and so grow with it, are V 1.80, Cl −0.04 μB.", "This is the lowest state found from 15 collinear starts. On the structure relaxed from parallel spins, rougher runs with fewer k-points give the states these energies in meV per V, by the share of V–V pairs that are opposed: parallel, 0; none at 3.67 Å, all at 7.19 Å and none at 7.34 Å, +0.1; 1/3 at 3.67 Å, all at 7.19 Å and 2/3 at 7.34 Å, +34; 1/3 at 3.67 Å, none at 7.19 Å and all at 7.34 Å, +43; all at 3.67 Å, all at 7.19 Å and all at 7.34 Å, +171. With the full k-points, and relaxed only where that promised a gain, the best other state lies 0.1 meV per V higher. The list leaves out further states, from +44 up.", "Band gap (RPBE): none, or under 0.05 eV, as the valence and conduction bands touch or nearly do. The density of states at the Fermi level, averaged over about 0.1 eV, is 0.45 per eV per atom. Its spin polarisation is 100%, in favour of the majority spin. It is a half-metal: the minority spin has a gap of 3.82 eV, with the Fermi level 2.19 eV above the gap's lower edge."], "on_the_method": {"caveats": ["Its layers, chains or molecules are all but unbound in this functional, so its volume probably depends on where the relaxation stopped."]}}, "run_times": {"this_calculation": ["RPBE single point, 13 runs: from 5 s (8 atoms, 100 k-points, spin-polarised, light settings) to 11 s (16 atoms, 49 k-points, spin-polarised, light settings) on 4 vCPUs (Intel Xeon), summing to 95 s.", "RPBE single point, 6 runs (spin-polarised, light settings): from 4 s (16 atoms, 54 k-points) to 32 s (32 atoms, 32 k-points) on 16 vCPUs, summing to 68 s.", "RPBE relaxation, 8 runs (spin-polarised): from 4 s (8 atoms, 81 k-points, 2 steps) to 2.7 min (32 atoms, 3×3×3 k-mesh, 12 steps) on 16 vCPUs, summing to 4.3 min.", "RPBE relaxation (8 atoms, 98 k-points, spin-polarised, 14 steps): 31 s on 4 vCPUs (Intel Xeon).", "RPBE single point, 2 runs (spin-polarised, light settings): 25 s (8 atoms, 81 k-points) and 33 s (16 atoms, 49 k-points) on 4 vCPUs (Intel Xeon).", "RPBE single point with band energies, 2 runs (8 atoms, 8×8×8 k-mesh, spin-polarised): 9 s (bands at 183 k-points) and 9 s (bands at 42 k-points) on 16 vCPUs (AMD EPYC).", "Together these used 1.7 vCPU-hours."]}}